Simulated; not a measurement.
{"formula": "NbC", "space_group": "Fm-3m", "property": "relaxed structure and ground state", "method": {"name": "r²SCAN", "program": "ABINIT 10.8.3", "in_general": "The crystal is relaxed with density functional theory in ABINIT, a plane-wave PAW code, using r²SCAN, a meta-GGA functional, with spin. DFT starts from a learned potential's guess (PET-MAD or PET-OMat) where that lies near the starting structure, and from the starting structure too where the guess goes far. A few collinear magnetic orders are tried wherever a moment survives, and the relaxation keeps the starting symmetry unless such an order lowers it. All this is at 0 K, for perfectly ordered crystals, without zero-point energy, spin–orbit coupling, a Hubbard U or long-range dispersion forces. ABINIT's PAW files are the JTH set, which was made with PBE."}, "structure": {"cell": {"a": 4.481}, "sites": [["Nb", "4a", 0, 0, 0], ["C", "4b", 0.5, 0.5, 0.5]], "relaxed_in": "r²SCAN", "starting_structure": "a measured one from the Crystallography Open Database", "before_relaxation": {"space_group": "Fm-3m", "cell": {"a": 4.469}, "sites": [["Nb", "4a", 0, 0, 0], ["C", "4b", 0.5, 0.5, 0.5]]}}, "values": {"volume_Å3_per_atom": 11.25, "density_g_per_cm3": 7.75, "formation_energy_eV_per_atom": -0.631, "band_gap_eV": 0.0, "magnetic_order": "none"}, "measured": ["Measured at an unlisted temperature: a = 4.469 Å (Wyckoff, Crystal Structures, volume 1, 1963; COD 9008682). The relaxed volume is 0.8% larger."], "notes_on_the_results": {"notes": ["Relaxed NbC: space group Fm-3m, 2 atoms in the primitive cell, 11.25 Å³ per atom, 7.75 g/cm³", "Neighbours: Nb has 6 C at 2.24 Å and 12 Nb at 3.17 Å [NbC₆ octahedron]. C has 6 Nb at 2.24 Å.", "Formation energy: −0.631 eV per atom, from bcc Nb (space group Im-3m) and graphite (space group P6_3/mmc).", "Magnetism: no moments. No lower state came from starting with parallel spins.", "Band gap (r²SCAN): none, so it is a metal. The density of states at the Fermi level, averaged over about 0.1 eV, is 0.35 per eV per atom."]}, "run_times": {"this_calculation": ["ABINIT, r²SCAN single point, 3 runs (2 atoms, light settings): from 28 s (12×12×12 k-mesh, spin-polarised) to 38 s (12×12×12 k-mesh) on 16 vCPUs, summing to 99 s.", "The learned potential PET-OMat, finite-difference Hessian to precondition DFT's relaxation, 2 runs (2 atoms): 8 to 9 s each on 4 vCPUs (AMD EPYC).", "ABINIT, r²SCAN relaxation, 2 runs (2 atoms, 2 steps): 57 s (17×17×17 k-mesh) and 60 s (2,000 k-points) on 16 vCPUs (AMD EPYC).", "ABINIT, r²SCAN single point with band energies (2 atoms, 12×12×12 k-mesh, bands at 177 k-points): 24 s on 16 vCPUs (Intel Xeon).", "Together these used 65 vCPU-minutes."]}}